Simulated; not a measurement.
{"film": "Mo3Si", "face": "Mo₃Si(110)", "precursor": "MoCl5", "co_reactants": ["SiCl4", "H2"], "about": "A calculated cycle of thermal atomic layer deposition (ALD), in growth on one face of the film itself, so it says nothing of nucleation on another material. Its values are calculated, and use a measurement only where they say so. The precursor and the process may never have been tried, and volatility wasn't calculated. * marks an adsorbed species, (g) a gas and (s) a solid. Formulas show which atoms are joined, and no multiple bonds.", "caveat": "In rev-vdW-DF2's tests of this slab with Cl, CO and an adatom, a finer k-mesh than the energies' moved an energy of adsorption by up to 0.008 eV (0.5%), a wider cell (where the site was the same) by 0.005 eV (0.3%), and more held layers by 0.05 eV (3.1%), where the percentages are of those energies' mean size.", "series": ["Thermal ALD on Mo₃Si(110) with SiCl4 and then H2, in which the metal's precursor changes", "Thermal ALD on Mo₃Si(110) from MoCl5, in which the co-reactant changes", "Thermal ALD from MoCl5 and SiCl4 and then H2, in which the film or its face changes"], "conditions": "MoCl5 at 10 Pa for 2 s, then SiCl4 at 100 Pa for 10 s, then H2 at 100 Pa for 10 s, each followed by 5 s in vacuum.", "method": {"slab": "The slab was cut from the crystal at rev-vdW-DF2's lattice (a = 4.891 Å), and is 6.7 Å thick, with its lowest 44% of atoms held and Si outermost. In rev-vdW-DF2 it had the lowest surface energy of 15 endings of 5 low-index faces that aren't polar, each in its smallest cell, at chemical potentials midway between those of the film's equilibria with its two neighbouring solids.", "dft": "Plane-wave PAW DFT in our DFT code. Each adsorbed fragment and each step was calculated alone on a slab about 11 to 14 Å wide. Learned potentials proposed poses and paths, and rev-vdW-DF2 gave the structures and the adsorbates' harmonic vibrations. r²SCAN+rVV10, optB88-vdW and RPBE are single points on those. optB88-vdW is close kin to rev-vdW-DF2, so their agreement shows little. RPBE has no dispersion, and can leave a molecule unbound on those structures, which acts as a false barrier to its landing, so its kinetics means little for bulky precursors.", "network": "The steps were listed by rule: the loss of each ligand, the scissions of small fragments, chosen transfers of H and of ligands, and the ways to volatile products. A step outside that list may be faster. A metal complex or silane that any of our cycles doses is taken only in the pose in which it lands, even where a step makes it on the face. Some have a form that is lower by 0.2 to about 2 eV, so such a step can be far too slow.", "rates": "Harmonic transition-state theory, on the adsorbates' own modes less a saddle's lowest, with those under 50 cm⁻¹ raised to that, and ideal gases with their full entropy. There's no tunnelling, and equivalent paths count once. Diffusion and a molecule's landing in its adsorbed state are assumed to have no barrier. An atom joins or leaves a solid, with no barrier, as a bare adatom. On a flat face a lone one usually lies well above the solid, so the last ligand may leave more easily at a real step or island. A metal atom can also do so with one of the face's O, as at a kink, and in a further run with one halogen. Either can give etching, which may or may not be real. Where DFT's layers of a compound film's own elements, or of Al or Zn, gather into islands, atoms also pass straight between those and the solids, which can speed etching as well as growth, though a step's values are a lone adatom's. Other atoms first have to leave theirs.", "simulation": "Our own mean-field rate equations, with 15 sites a nm² and nothing fitted to measurements, ran from the clean face for up to 100 cycles. Residues can go on building up for thousands, so even a growth that isn't marked as still changing may later fall, or stop. By-products never return, one with a metal, Si or B but no C or H leaves no faster than its vapour pressure in that functional allows (where it isn't also a reactant, and the calculated solids and 100 Pa of O2 can make it up; RPBE's is often many powers of ten above the others', and can give false etching), and the face keeps its structure. In a cycle, residues stay on top and block the face, and a solid that their chemical potentials favour is only noted. The precursor was also run by itself, on the steps that all its cycles on this face share, and once more with its metal's carbides, nitrides, oxides and phosphides free to grow and one atomic layer of the film within reach. Any carbon of its own can also become graphite, with no barrier, in a third such run, and in no other. In those three its own O, and its N except on a nitride, are crowded as its other fragments are. No other solid has a surface of its own, so the model can miss the growth of an oxide that ends a real window. The cycles ended sooner only where they repeated exactly, or were very slow to integrate. Any others are marked as still changing if their deposit varied by over 5% plus 0.005 atoms a nm² in the last 30, unless they swing. A swing's mean can depend on the time steps. The metal and each calculated compound of the film's two elements can grow, with no barrier to nucleation or to mixing, though a bare metal atom reaches a compound only through its pure solid, and one atomic layer of the earlier film can react in each cycle, or in the whole of a reactant's run by itself. Many windows rest on that depth. Si or B that nothing takes up stays adsorbed, so its dose limits itself by assumption. Bare foreign adatoms that are under 1e-20 a site name no solid, unless the face also holds islands of them, or bare carbon chains.", "crowding": "A fragment's binding weakens as in DFT's layers of it, or of one with the same two or more atoms other than H, and steeply beyond the densest, which a small cell can make too sharp for a large ligand. Any other, and NH3, is raised by the layer's spreading pressure times its van der Waals footprint, and if it's volatile by at most its binding. Any attraction in DFT's layers is left out, unless single atoms gather into islands. A gas with a calculated vapour pressure counts as volatile above 1e-4 Pa, a sharp switch that can itself start or stop the growth. Only this cycle's own layers lend their curves, so another cycle on this face may crowd the same fragment differently. A molecule that may lie on top of the layer takes almost no room, so one that evaporates slowly can pile up past a layer. A metal complex's saddle is raised as its reactants are, and any other by the mean of its two sides. There are no hydrogen bonds between unlike species, so NH3 and H2O are hindered too much. In 5678 of our rev-vdW-DF2 calculations of a fragment or a saddle in a layer of another, made after this rule was chosen, the mean rise was 0.52 eV, and 0.80 eV by this rule, whose mean error was 0.50 eV (77% of the rises' mean size). 40% of those layers were of O, CO, Cl or F, and 75% on pure metals. A full layer can jam, since a step's products need their whole size in it, which can give a false lack of growth. Growth can be very sensitive to those sizes: making one residue 7% smaller cut one cycle's a hundredfold, and giving fragments that differ only in H their own sizes, in place of one, moved some onsets by over 200 K, in several functionals alike. The model also assumes that H crowds only H, that bare metal atoms crowd only each other, that a co-reactant's own O, N, halogen, Si, B, Al or Zn species crowd only each other (but for O beside a halide or oxide precursor), and that all the rest crowd each other. In DFT's layers those groups do crowd each other. The assumption stands in for a real layer's defects and for reactions on top of it, so the groups' amounts can add up to more than a real face holds. One further run has a single group."}, "checks_against_measurements": ["This model missed our pass mark against published processes (70% of each outcome right, and temperatures within 50 K, better than guessing their median and 75% in order). So did an earlier version, whose cases guided its changes. It ran at its own doses, on flat faces, and is fitted to no case, but wasn't built blind to any. Growth counted, self-limited or not, at any temperature that the paper tried, unless one foreign solid stayed favoured. The figures are rev-vdW-DF2's. Its new cases are too few for a pass. Of 6 processes that grew the metal, it grew it in 3, but all of those are just old cases with one more dose. In 6 that grew an oxide or a nitride, it grew no metal, but nothing else either. For 7 precursors, its temperatures of decomposition were a mean 219 K from the published ones (42% of the absolute temperature; +162 K with its sign), or 120 K (23%; +40 K) if their carbon can become graphite, against 85 K for guessing their median. Many of the published ones are only upper bounds, and one is disputed. On the old cases, which are no test of the changes, it grew the metal in 19 of the 24 that did (RPBE in 4, and rev-vdW-DF2 in 2 if every adsorbate crowds every other), and wrongly in 3 of the 11 that didn't. It was off by 78 K (16%; +58 K) in 18 lowest reported temperatures of growth, against 47 K for guessing, and by 267 K (50%; +255 K) in 8 of decomposition, or 126 K (24%; +37 K) with graphite, against 86 K. Temperatures outside 50 to 650 °C count as those ends, and without graphite 9 of the 15 precursors didn't decompose below 650 °C. Most of the processes that grew the metal burn the ligands of Ru, Rh or Ir, and none confirms the model's growth from a chloride, or of a silicide or an aluminide.", "Against the tabulated enthalpies of 26 whole reactions of 12 precursors (halides, carbonyls and RuO₄), for each molecule of precursor, the mean absolute error was 1.57 eV (47% of the mean size) in rev-vdW-DF2, 1.59 (47%) in r²SCAN+rVV10, 1.94 (57%) in optB88-vdW and 1.76 (52%) in RPBE. Every one was too far uphill in every method, so the methods' spread doesn't show this error. VASP repeated three of them in all but RPBE, and was a further 0.05 to 0.36 eV uphill (2% to 13% of the error). In rev-vdW-DF2, 93 differences between them of over 0.3 eV (5.1 on average) were 15% off, and 95% had the right sign. So rev-vdW-DF2 missed our pass mark (0.5 eV and 15%). For 3 that burn two precursors' ligands, the mean absolute error was 5.53 eV (8.9% of the mean size) in rev-vdW-DF2, 4.46 (7.1%) in r²SCAN+rVV10, 5.67 (9.1%) in optB88-vdW and 4.88 (7.8%) in RPBE. So rev-vdW-DF2 missed our pass mark (the same).", "Against 15 barriers of small molecules on Ru, Rh, Ir and NiAl, derived from measurements (three are those of functionals that match molecular beams, one of them RPBE), the mean absolute error was 0.41 eV (46% of the mean size) in rev-vdW-DF2, 0.50 (55%) in r²SCAN+rVV10, 0.35 (39%) in optB88-vdW and 0.16 (18%) in RPBE. On average rev-vdW-DF2 put the 7 from the gas 0.56 eV (77%) too low, the 5 splittings on the surface 0.29 eV (31%) too low and the 3 recombinations 0.28 eV (22%) too high. In rev-vdW-DF2, 29 differences between them of over 0.2 eV (0.87 on average) were 58% off, and 86% had the right sign. So rev-vdW-DF2 missed our pass mark (0.2 eV and 25%, with differences under 50% off and 85% right in sign). RPBE met it. Trends between faces are barely tested. No measured case had a halogen, a precursor or a large ligand, or was on Mo or a silicide.", "Against 9 binding energies of H, O and small molecules on Ru, Rh and Ir, derived from measurements, the mean absolute error was 0.33 eV (29% of the mean size) in rev-vdW-DF2, 0.49 (43%) in r²SCAN+rVV10, 0.33 (29%) in optB88-vdW and 0.29 (25%) in RPBE. In rev-vdW-DF2, all of them were too strong. RPBE's error is mostly that of NH₃ and two alkanes, which it binds too weakly or not at all. In rev-vdW-DF2, 7 differences between them of over 0.2 eV (0.61 on average) were 25% off, and 100% had the right sign. So rev-vdW-DF2 missed our pass mark (0.2 eV and 25%, with differences under 50% off and 85% right in sign). Trends between faces are barely tested. No measured case had a halogen, a precursor or a large ligand, or was on Mo or a compound."], "this_network": {"fragments": 26, "steps": {"with a saddle": 31, "with no saddle on their lowest proposed path": 1, "with an estimated top": 1, "dropped, since a fragment of theirs falls apart by itself": 1, "left out for want of a value": 1}, "layers": 7, "left_out": ["MoCl5* + H* → MoCl4* + HCl*"]}, "how_steps_are_given": "Each functional's list is the reaction energy and the barrier (electronic, in eV), and log10 of the rate constant per second at 200, 300 and 400 °C. All are for the bare face, and count from reactants that lie apart, so crowding changes them. A rate is the constant times each reactant's coverage, and a landing's is for one site at its dose's pressure. The bonds and the prefactor are rev-vdW-DF2's, and the prefactor goes with the electronic barrier at 300 °C. The lists of fastest steps rank only scissions, chosen transfers and desorption, and not additions or most other reverse steps, which may be faster.", "cycle": {"simulation": "rev-vdW-DF2's at 400 °C", "outcome": "etching; a dose converts or removes nearly all of the main solid within reach, so the amounts may depend on that assumed depth", "route": "A closed route for one unit of film, which doesn't run at any useful rate. It's pieced together from the commonest steps in any of that simulation's cycles, with a preference for taking up a co-reactant and for ordinary by-products.", "net": {"reaction": "3 MoCl5(g) + SiCl4(g) + 19/2 H2(g) → Mo3Si(s) + 19 HCl(g)", "electronic energy, and free energy at 200, 300 and 400 °C with each gas at 1 bar, in eV": {"rev-vdW-DF2": [3.72, -0.07, -0.87, -1.65], "r²SCAN+rVV10": [4.1, 0.3, -0.5, -1.28], "optB88-vdW": [5.14, 1.34, 0.55, -0.24], "RPBE": [2.97, -0.82, -1.62, -2.4]}, "agreement": "The functionals disagree on the sign at 300 °C, where they differ by up to 2.17 eV, or 245% of its mean size.", "by_other_methods": {"about": "Enthalpy at 298 K, partly from measurement. The gases and the solid's free atoms are in each method, in Gaussians, with rev-vdW-DF2's vibrations. The atoms condense by their elements' measured enthalpies of sublimation (CRC Handbook, 2000), and a compound forms from its elements in rev-vdW-DF2. It has no spin–orbit coupling, whose lowering of a heavy atom would put deposition further downhill. No rate or simulation uses it. Against the tabulated enthalpies of 12 reductions of gaseous halides and oxides by H₂, the mean absolute error was 0.46 eV (20% of the mean size) in ωB97M-V, 0.55 (23%) in ωB97M(2) and 0.35 (15%) in CCSD(T). So ωB97M-V missed our pass mark (0.5 eV and 15%). On the 26 reactions by which the slabs' methods were checked, the mean absolute error was 0.72 eV (21% of the mean size) in ωB97M-V, 0.85 (25%) in ωB97M(2) and 0.32 (9.4%) in CCSD(T). On the 3 that burn ligands, the mean absolute error was 1.68 eV (2.7% of the mean size) in ωB97M-V, 1.68 (2.7%) in ωB97M(2) and 0.32 (2.1%) in CCSD(T) (on the 1 that gave a value). No scored case had Rh or Ir.", "enthalpy_at_25_°C_eV": {"CCSD(T)": -1.41, "ωB97M-V": -1.57, "ωB97M(2)": -0.28}}}, "doses": [{"dose": "MoCl5", "sum": "3 MoCl5(g) → 3 MoCl3* + 6 Cl*", "steps": [{"step": "MoCl5(g) → MoCl5*", "times": "3", "rev-vdW-DF2": [-3.71, 0.0, 3.7, 3.6, 3.6], "r²SCAN+rVV10": [-3.9, 0.0, 3.7, 3.6, 3.6], "optB88-vdW": [-3.64, 0.0, 3.7, 3.6, 3.6], "RPBE": [-2.01, 0.0, 3.7, 3.6, 3.6]}, {"step": "MoCl5* → MoCl4* + Cl*", "times": "3", "rev-vdW-DF2": [-0.43, 0.19, 10.9, 11.2, 11.5], "r²SCAN+rVV10": [-0.22, 0.35, 9.1, 9.7, 10.2], "optB88-vdW": [-0.45, 0.14, 11.3, 11.6, 11.8], "RPBE": [-0.31, 0.27, 10.0, 10.5, 10.8], "bonds_at_the_saddle": "Mo–Cl 3.37 Å", "log10_prefactor": 12.8}, {"step": "MoCl4* → MoCl3* + Cl*, with no saddle by assumption", "times": "3", "note": "Many starts of MoCl4* fell apart as they relaxed on the learned potential PET-MAD, so the simulation lets it split and rejoin with no saddle, beside any path that has one. DFT didn't test that.", "reaction_energy_eV": {"rev-vdW-DF2": -0.46, "r²SCAN+rVV10": -0.47, "optB88-vdW": -0.4, "RPBE": -0.43}}]}, {"dose": "SiCl4", "sum": "3 MoCl3* + SiCl4(g) → Mo3Si(s) + 13 Cl*", "steps": [{"step": "SiCl4(g) → SiCl4*", "rev-vdW-DF2": [-0.43, 0.0, 4.8, 4.8, 4.7], "r²SCAN+rVV10": [-0.47, 0.0, 4.8, 4.8, 4.7], "optB88-vdW": [-0.54, 0.0, 4.8, 4.8, 4.7], "RPBE": [0.3, 0.3, -1.7, -0.9, -0.3]}, {"step": "SiCl4* → SiCl3* + Cl*", "note": "Its top is the highest of several saddles.", "rev-vdW-DF2": [-1.21, 0.26, 9.4, 9.9, 10.2], "r²SCAN+rVV10": [-1.04, 0.35, 8.4, 9.1, 9.5], "optB88-vdW": [-1.14, 0.33, 8.7, 9.3, 9.7], "RPBE": [-0.78, 0.62, 5.5, 6.7, 7.5], "bonds_at_the_saddle": "Si–Cl 2.14 Å", "log10_prefactor": 12.2}, {"step": "SiCl3* → SiCl2* + Cl*", "rev-vdW-DF2": [0.09, 0.33, 9.5, 10.1, 10.6], "r²SCAN+rVV10": [0.09, 0.42, 8.7, 9.4, 10.0], "optB88-vdW": [0.14, 0.35, 9.3, 10.0, 10.4], "RPBE": [0.15, 0.45, 8.3, 9.2, 9.7], "bonds_at_the_saddle": "Si–Cl 3.01 Å", "log10_prefactor": 13.1}, {"step": "MoCl3* → MoCl2* + Cl*", "times": "3", "note": "Its lowest proposed path had no saddle. Any further barrier is the height of a pose on that path over the lowest one.", "rev-vdW-DF2": [0.0, 0.2, 11.2, 11.7, 12.0], "r²SCAN+rVV10": [-0.02, 0.22, 11.0, 11.5, 11.9], "optB88-vdW": [0.01, 0.2, 11.2, 11.7, 12.0], "RPBE": [-0.05, 0.2, 11.2, 11.6, 12.0], "log10_prefactor": 13.4}, {"step": "MoCl2* → MoCl* + Cl*", "times": "3", "rev-vdW-DF2": [0.21, 0.35, 9.5, 10.2, 10.6], "r²SCAN+rVV10": [0.24, 0.43, 8.7, 9.4, 10.0], "optB88-vdW": [0.21, 0.33, 9.7, 10.3, 10.8], "RPBE": [-0.05, 0.15, 11.7, 11.9, 12.1], "bonds_at_the_saddle": "Mo–Cl 4.00 Å", "log10_prefactor": 13.2}, {"step": "SiCl2* → SiCl* + Cl*", "rev-vdW-DF2": [0.01, 0.42, 8.3, 9.1, 9.6], "r²SCAN+rVV10": [-0.02, 0.46, 7.8, 8.7, 9.3], "optB88-vdW": [0.05, 0.44, 8.1, 8.9, 9.5], "RPBE": [-0.03, 0.31, 9.5, 10.0, 10.4], "bonds_at_the_saddle": "Cl–Si 2.25 Å", "log10_prefactor": 12.7}, {"step": "SiCl* → Cl* + Si*", "rev-vdW-DF2": [-0.14, 0.24, 10.0, 10.4, 10.7], "r²SCAN+rVV10": [-0.07, 0.36, 8.7, 9.3, 9.8], "optB88-vdW": [-0.07, 0.27, 9.6, 10.1, 10.5], "RPBE": [0.12, 0.39, 8.4, 9.1, 9.6], "bonds_at_the_saddle": "Si–Cl 2.30 Å", "log10_prefactor": 12.5}, {"step": "MoCl* → Mo* + Cl*", "times": "3", "rev-vdW-DF2": [0.91, 0.98, 1.8, 3.6, 4.9], "r²SCAN+rVV10": [1.0, 1.1, 0.5, 2.6, 4.0], "optB88-vdW": [0.93, 0.98, 1.8, 3.6, 4.9], "RPBE": [1.07, 1.15, 0.0, 2.1, 3.6], "bonds_at_the_saddle": "Mo–Cl 4.04 Å", "log10_prefactor": 12.3}, {"step": "Mo* → Mo(s)", "times": "3", "reaction_energy_eV": {"rev-vdW-DF2": -1.19, "r²SCAN+rVV10": -1.27, "optB88-vdW": -1.19, "RPBE": -1.09}}, {"step": "3 Mo(s) + Si* → Mo3Si(s)", "reaction_energy_eV": {"rev-vdW-DF2": -0.87, "r²SCAN+rVV10": -1.03, "optB88-vdW": -0.8, "RPBE": -0.95}}]}, {"dose": "H2", "sum": "19/2 H2(g) + 19 Cl* → 19 HCl(g)", "steps": [{"step": "H2(g) → H2*", "times": "19/2", "rev-vdW-DF2": [-0.38, 0.0, 5.8, 5.7, 5.7], "r²SCAN+rVV10": [-0.45, 0.0, 5.8, 5.7, 5.7], "optB88-vdW": [-0.32, 0.0, 5.8, 5.7, 5.7], "RPBE": [-0.16, 0.0, 4.8, 4.7, 4.7]}, {"step": "H2* → 2 H*", "times": "19/2", "rev-vdW-DF2": [0.2, 0.24, 10.7, 11.1, 11.3], "r²SCAN+rVV10": [0.16, 0.26, 11.1, 11.4, 11.6], "optB88-vdW": [0.27, 0.27, 9.9, 10.4, 10.7], "RPBE": [0.3, 0.3, 9.7, 10.2, 10.6], "bonds_at_the_saddle": "H–H 1.39 Å", "log10_prefactor": 13.2}, {"step": "Cl* + H* → HCl*", "times": "19", "rev-vdW-DF2": [0.87, 0.92, 4.7, 6.5, 7.7], "r²SCAN+rVV10": [0.9, 0.96, 4.3, 6.1, 7.4], "optB88-vdW": [0.83, 0.88, 5.1, 6.8, 8.0], "RPBE": [0.72, 0.74, 6.5, 8.0, 9.1], "bonds_at_the_saddle": "Cl–H 1.33 Å", "log10_prefactor": 14.6}, {"step": "HCl* → HCl(g)", "times": "19", "rev-vdW-DF2": [0.29, 0.29, 11.6, 12.0, 12.2], "r²SCAN+rVV10": [0.32, 0.32, 11.2, 11.7, 12.0], "optB88-vdW": [0.3, 0.3, 11.5, 11.9, 12.2], "RPBE": [-0.12, 0.0, 13.0, 13.1, 13.1], "log10_prefactor": 14.5}]}]}, "competing_reactions": {"fastest_steps_of_each_reactant_and_ligand": {"MoCl5*": [{"step": "MoCl5* → MoCl4* + Cl*", "values": "as above"}, {"step": "MoCl5* + Si* → MoCl4* + SiCl*", "rev-vdW-DF2": [-0.29, 0.68, 5.8, 7.0, 7.9], "r²SCAN+rVV10": [-0.14, 0.79, 4.5, 6.0, 7.0], "optB88-vdW": [-0.38, 0.66, 6.0, 7.2, 8.1], "RPBE": [-0.43, 0.66, 5.9, 7.2, 8.0], "bonds_at_the_saddle": "Mo–Cl 3.26 Å, Cl–Si 2.29 Å", "log10_prefactor": 13.0}, {"step": "MoCl5* + SiCl3* → MoCl4* + SiCl4*", "rev-vdW-DF2": [0.78, 0.78, 5.2, 6.8, 7.8], "r²SCAN+rVV10": [0.82, 0.82, 4.0, 5.4, 6.5], "optB88-vdW": [0.69, 0.69, 5.9, 7.1, 7.9], "RPBE": [0.48, 1.0, 1.8, 3.7, 5.0], "bonds_at_the_saddle": "Mo–Cl 3.06 Å, Cl–Si 3.07 Å", "log10_prefactor": 13.6}, {"step": "MoCl5* → MoCl5(g)", "rev-vdW-DF2": [3.71, 3.71, -20.2, -13.5, -8.8], "r²SCAN+rVV10": [3.9, 3.9, -22.2, -15.1, -10.2], "optB88-vdW": [3.64, 3.64, -19.4, -12.8, -8.3], "RPBE": [2.01, 2.01, -2.1, 1.5, 3.9], "log10_prefactor": 19.2}], "SiCl4*": [{"step": "SiCl4* → SiCl4(g)", "rev-vdW-DF2": [0.43, 0.43, 11.7, 12.3, 12.7], "r²SCAN+rVV10": [0.47, 0.47, 11.3, 11.9, 12.4], "optB88-vdW": [0.54, 0.54, 10.6, 11.3, 11.9], "RPBE": [-0.3, 0.0, 13.0, 13.1, 13.1], "log10_prefactor": 16.1}, {"step": "SiCl4* → SiCl3* + Cl*", "values": "as above"}], "H2*": [{"step": "H2* → H2(g)", "rev-vdW-DF2": [0.38, 0.38, 11.6, 12.2, 12.5], "r²SCAN+rVV10": [0.45, 0.45, 10.9, 11.5, 12.0], "optB88-vdW": [0.32, 0.32, 12.2, 12.6, 12.9], "RPBE": [0.16, 0.16, 13.0, 13.1, 13.1], "log10_prefactor": 15.5}, {"step": "H2* → 2 H*", "values": "as above"}, {"step": "H2* + Cl* → HCl* + H*", "rev-vdW-DF2": [1.06, 1.06, 2.7, 4.7, 6.2], "r²SCAN+rVV10": [1.06, 1.12, 2.1, 4.0, 5.3], "optB88-vdW": [1.11, 1.11, 2.3, 4.3, 5.8], "RPBE": [1.02, 1.02, 3.2, 5.1, 6.5], "bonds_at_the_saddle": "H–H 1.17 Å, H–Cl 1.47 Å", "log10_prefactor": 14.1}]}, "the_precursor_alone": {"about": "One dose and purge of the precursor on the clean face at 400 °C, in rev-vdW-DF2's simulation.", "gases_given_off_less_taken_up_per_nm2": {"MoCl4(g)": 380, "MoCl5(g)": -370, "Cl2(g)": 160, "SiCl4(g)": 3.8, "Cl(g)": 0.0071}, "left_on_each_nm2": {"Cl*": 5.5, "MoCl3*": 0.61, "MoCl2*": 0.17}, "doubt": "For its gases to leave at 400 °C, the model's crowding has to weaken their binding: Cl2's by at least 1.6 eV. On a real face they may stay, or react in another way.", "one_of_its_routes": "MoCl5(g) → MoCl4(g) + 1/2 Cl2(g)", "steps": [{"step": "MoCl5(g) → MoCl5*", "values": "as above"}, {"step": "MoCl5* → MoCl4* + Cl*", "values": "as above"}, {"step": "MoCl4* → MoCl4(g)", "rev-vdW-DF2": [3.28, 3.28, -15.5, -9.6, -5.4], "r²SCAN+rVV10": [2.98, 2.98, -12.2, -6.9, -3.2], "optB88-vdW": [3.21, 3.21, -14.7, -9.0, -4.9], "RPBE": [1.45, 1.45, 4.1, 6.5, 8.3], "log10_prefactor": 19.3}, {"step": "2 Cl* → Cl2(g)", "times": "1/2", "note": "No minimum was found for Cl2*, whose pieces stand for it.", "rev-vdW-DF2": [3.86, 3.86, -25.1, -18.1, -13.2], "r²SCAN+rVV10": [4.08, 4.08, -27.5, -20.1, -14.9], "optB88-vdW": [3.89, 3.89, -25.5, -18.4, -13.5], "RPBE": [3.16, 3.16, -17.6, -11.9, -7.9], "log10_prefactor": 15.8}]}, "by_thermodynamics": {"about": "Each reactant's most favourable overall reaction by itself or with the film, whatever its rate, among the calculated solids and this network's gases, by rev-vdW-DF2's free energy at 300 °C.", "MoCl5": {"reaction": "3/10 Mo3Si(s) + MoCl5(g) → 19/10 MoCl2(s) + 3/10 SiCl4(g)", "electronic energy, and free energy at 200, 300 and 400 °C with each gas at 1 bar, in eV": {"rev-vdW-DF2": [-2.72, -1.8, -1.62, -1.44], "r²SCAN+rVV10": [-2.94, -2.02, -1.84, -1.66], "optB88-vdW": [-2.92, -2.0, -1.82, -1.64], "RPBE": [-1.66, -0.74, -0.56, -0.38]}, "agreement": "The functionals agree on the sign at 300 °C, where they differ by up to 1.28 eV, or 88% of its mean size."}, "SiCl4": "none", "H2": "none"}, "decomposition_in_the_gas": {"method": "Single points in Gaussian bases in our DFT code, on PBE0-D3(BJ) structures, for the single steps that a search with the learned potential OrbMol-v2 found likeliest. Saddles have transition-state theory's rates, and bonds that break without one a ceiling, from rejoining at every collision. The rates are for 10 Pa of the vapour in 100 Pa of N2, and are forward ones alone, so less is lost where the products rejoin. Surfaces, chains and routes of several steps aren't counted, and can be far faster. Against 5 measured rates of silanes' and aluminium alkyls' eliminations at high pressure, the rates were off by a mean factor of 18.1 in ωB97M-V, 19.8 in PBE0-D3(BJ) and 86.0 in r²SCAN-D4. As free-energy barriers, in ωB97M-V, 8 differences between them of over 0.2 eV (0.68 on average) were 29% off, and 100% had the right sign. So ωB97M-V missed our pass mark (tenfold, with differences under 50% off and 85% right in sign). No transition metal's rate was checked, nor the slowing at low pressure. These rates aren't in the simulation.", "MoCl5": {"fastest_at_400_°C": "MoCl5 → MoCl4 + Cl", "log10 of a ceiling on the calculated channels' forward rate per second at 200, 300 and 400 °C": {"ωB97M-V": [-2.2, 0.4, 2.0], "PBE0-D3(BJ)": [-3.7, -0.8, 1.1], "r²SCAN-D4": [-5.9, -2.4, -0.1], "ωB97M(2)": [-4.0, -1.0, 0.9], "CCSD(T)": [-3.0, -0.3, 1.5]}}, "SiCl4": {"fastest_at_400_°C": "SiCl4 → SiCl3 + Cl", "log10 of a ceiling on the calculated channels' forward rate per second at 200, 300 and 400 °C": {"ωB97M-V": [-33.7, -25.2, -19.3], "PBE0-D3(BJ)": [-31.8, -23.6, -18.0], "r²SCAN-D4": [-31.6, -23.5, -17.9], "ωB97M(2)": [-33.3, -24.9, -19.1], "CCSD(T)": [-32.7, -24.4, -18.6]}}, "H2": {"fastest_at_400_°C": "H2 → 2 H", "log10 of a ceiling on the calculated channels' forward rate per second at 200, 300 and 400 °C": {"ωB97M-V": [-39.8, -31.6, -25.8], "PBE0-D3(BJ)": [-38.0, -30.1, -24.5], "r²SCAN-D4": [-39.4, -31.3, -25.6], "ωB97M(2)": [-39.8, -31.6, -25.8], "CCSD(T)": [-40.2, -31.9, -26.1]}}}}, "simulated_growth": {"about": "Simulated every 25 °C. Growth is the metal's atoms a nm² in the last cycle, and counts from 0.15. It's unlimited, as in chemical vapour deposition, if it's over 30 or if a dose of the precursor by itself still deposits over a quarter as much after 200 to 1,900 s of it, on the shared steps, which lack any traps or routes that this cycle's add. That deposit may then still be changing, by tenfold or more. What one reactant deposits otherwise is named at about that share, and etching is a net loss of the metal. Such rates assume an endless supply of gas. Self-limited growth needn't be saturated, since the cycle may clear the residues that stop a reactant by itself. A window is where growth is self-limited, the metal's share of the deposit is within 9 at.% of the film's, the precursor doesn't go on depositing with its residues, and no foreign solid is named. One is named only if it's favoured at the end of every dose (in unlimited growth, of the precursor's), among the elements and the incomplete set of compounds, nearly all binary, that were calculated. The face also has to hold over one atom a nm² of each of its foreign elements, even if only in whole ligands, so a solid may be favoured within a window too. Of several, the one that gains most for each of its atoms is named, though another may be more stable. All four functionals put every checked deposition from a halide, a carbonyl or RuO4 too far uphill, by about half of its enthalpy's mean size, so a lack of growth, or etching, may be false even where they agree.", "doubt": "MoCl4 leaves as fast as its vapour pressure in the model allows at 50 °C in optB88-vdW. That rate is an upper bound, and the pressure can be several powers of ten off, so any etching, onset or end of growth there is unsure. In rev-vdW-DF2 at 400 °C a dose converts or removes nearly all of the main solid in the one layer within reach, so with a deeper reach it might go on.", "rev-vdW-DF2": {"outcomes": {"50 to 225 °C": "no growth of Mo3Si", "250 to 375 °C": "etching", "400 to 650 °C": "etching; a dose converts or removes nearly all of the main solid within reach, so the amounts may depend on that assumed depth"}, "°C": [100, 150, 200, 250, 300, 350, 400], "Mo in a cycle": [0, -0.11, 0, -0.67, -0.64, -1.1, -9.8], "Si in a cycle": [0, -0.038, 0, -0.22, -0.21, -0.38, -3.3], "Mo from the precursor alone": [0, 0, 0, -0.027, -1.3, "etches all within reach", "etches all within reach"], "at_225_°C_where_the_cycles_give_no_growth": {"left_on_each_nm2": {}}}, "r²SCAN+rVV10": {"outcomes": {"50 °C": "no growth of Mo3Si, with solid MoCl2 favoured", "75 to 275 °C": "no growth of Mo3Si", "300 °C": "etching", "325 to 650 °C": "etching; a dose converts or removes nearly all of the main solid within reach, so the amounts may depend on that assumed depth"}, "°C": [100, 150, 200, 250, 300, 350, 400], "Mo in a cycle": [0, -0.015, -0.011, 0, -1.3, -3.1, -3.5], "Si in a cycle": [0, -0.0052, 0, 0, -0.44, -1.0, -1.2], "Mo from the precursor alone": [0, 0, 0, 0, -0.0081, -1.2, "etches all within reach"], "at_275_°C_where_the_cycles_give_no_growth": {"left_on_each_nm2": {}}}, "optB88-vdW": {"outcomes": {"50 °C": "no growth of Mo3Si, with solid MoCl2 favoured", "75 to 125 °C": "no growth of Mo3Si", "150 to 175 °C": "etching", "200 to 225 °C": "no growth of Mo3Si", "250 to 375 °C": "etching", "400 to 650 °C": "etching; a dose converts or removes nearly all of the main solid within reach, so the amounts may depend on that assumed depth"}, "°C": [100, 150, 200, 250, 300, 350, 400], "Mo in a cycle": [0, -0.22, -0.063, -0.93, -0.85, -1.3, -11], "Si in a cycle": [0, -0.072, -0.021, -0.31, -0.28, -0.45, -3.6], "Mo from the precursor alone": [0, 0, 0, -0.055, -1.3, "etches all within reach", "etches all within reach"], "at_225_°C_where_the_cycles_give_no_growth": {"left_on_each_nm2": {"Cl*": 0.12}}}, "RPBE": {"outcomes": {"50 to 100 °C": "no growth of Mo3Si", "125 °C": "etching", "150 °C": "etching; a dose converts or removes nearly all of the main solid within reach, so the amounts may depend on that assumed depth", "175 to 225 °C": "etching", "250 to 650 °C": "etching; a dose converts or removes nearly all of the main solid within reach, so the amounts may depend on that assumed depth"}, "°C": [100, 150, 200, 250, 300, 350, 400], "Mo in a cycle": [-0.054, -2.8, -1.1, -11, -11, -11, -11], "Si in a cycle": [-0.018, -0.94, -0.36, -3.8, -3.8, -3.8, -3.8], "Mo from the precursor alone": [0, 0, "etches all within reach", "etches all within reach", "etches all within reach", "etches all within reach", "etches all within reach"], "at_100_°C_where_the_cycles_give_no_growth": {"left_on_each_nm2": {"Cl*": 4.9, "MoCl*": 0.051}}}, "rev-vdW-DF2, if every adsorbate crowds every other": {"50 to 175 °C": "no growth of Mo3Si, with solid MoCl2 favoured", "200 to 225 °C": "no growth of Mo3Si", "250 to 375 °C": "etching", "400 to 650 °C": "etching; a dose converts or removes nearly all of the main solid within reach, so the amounts may depend on that assumed depth"}, "rev-vdW-DF2, if a metal atom can join or leave the film with one halogen, as at a kink": {"50 °C": "etching; a dose converts or removes nearly all of the main solid within reach, so the amounts may depend on that assumed depth", "75 °C": "etching", "100 to 650 °C": "etching; a dose converts or removes nearly all of the main solid within reach, so the amounts may depend on that assumed depth"}}, "one_simulated_cycle": {"about": "Cycle 18 of rev-vdW-DF2's simulation at 400 °C, on each nm². Only the largest amounts are given.", "doses": [{"dose": "MoCl5", "gases_given_off_less_taken_up": {"MoCl4(g)": 380, "MoCl5(g)": -370, "Cl2(g)": 160, "SiCl4(g)": 3.4, "Cl(g)": 0.0071}, "left_after_its_purge": {"Cl*": 5.4, "MoCl3*": 0.62, "MoCl2*": 0.18}, "change_in_solids": {"Mo3Si(s)": -3.4, "Mo(s)": -0.11}}, {"dose": "SiCl4", "gases_given_off_less_taken_up": {"MoCl4(g)": 0.39, "SiCl4(g)": -0.15, "SiCl2(g)": 0.044}, "left_after_its_purge": {"Cl*": 5.6, "MoCl3*": 0.2, "MoCl2*": 0.18}, "change_in_solids": {"Mo(s)": -0.31, "Mo3Si(s)": 0.1}}, {"dose": "H2", "gases_given_off_less_taken_up": {"HCl(g)": 6.6, "H2(g)": -3.3}, "left_after_its_purge": {}, "change_in_solids": {"Mo(s)": 0.42}}]}, "simulated_window_up_to_400_°C": {"rev-vdW-DF2": "none", "r²SCAN+rVV10": "none", "optB88-vdW": "none", "RPBE": "none", "agreement": "No functional has one.", "rev-vdW-DF2, if every adsorbate crowds every other": "none", "rev-vdW-DF2, if the steps whose tops weren't found have no barrier": "none", "rev-vdW-DF2, if a metal atom can join or leave the film with one halogen, as at a kink": "none"}}